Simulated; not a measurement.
{"formula": "Tm2Ni21B6", "space_group": "Fm-3m", "property": "Bader charges", "method": {"name": "r²SCAN, with Bader's analysis of the density", "program": "our DFT code", "known_error": "In our tests on ten compounds of lanthanides with 4f in the core, our DFT code's charge on the lanthanide was 0.03 to 0.08 e higher than VASP's, and no other element's differed by more."}, "notes": ["Sites are numbered by element in the order of the structure's list, and are given only where an element's atoms differ by 0.05 e or more.", "A Bader charge is not an oxidation state: in a salt it's usually smaller, and in an alloy it also counts how the atoms share the space.", "Our own script averages the atoms' charges, and gives any maximum of the density on a bond between two like atoms of a non-metal or metalloid to those atoms.", "Electrons between the atoms, as in an electride, count as an atom's unless the density has a maximum there.", "The remaining notes are on the crystal's structure and ground state.", "Tm is calculated as trivalent, with its 4f electrons held in the core, so their moment and levels are left out. Its PAW file is pslibrary's, regenerated with an added f projector that was set by agreement with VASP."], "caution": "The crystal's structure or ground state is in some doubt; see the notes after the results.", "values": {"mean_charges_e": {"Tm": 1.5, "Ni": -0.06, "B": -0.31}, "charges_of_unlike_sites_e": {"Ni1": 0.16, "Ni2": -0.03, "Ni3": -0.09}, "mean_basin_volumes_Å3": {"Tm": 12.6, "Ni": 10.7, "B": 7.3}}, "structure": {"cell": {"a": 10.541}, "sites": [["Tm", "8c", 0.25, 0.25, 0.25], ["Ni", "4a", 0, 0, 0], ["Ni", "32f", 0.3873, 0.3873, 0.3873], ["Ni", "48h", 0, 0.1685, 0.1685], ["B", "24e", 0.2705, 0, 0]], "relaxed_in": "r²SCAN", "starting_structure": "a measured one from the Crystallography Open Database"}, "ground_state": {"method": "r²SCAN", "program": "our DFT code", "energy_above_hull_meV_per_atom": 0, "magnetic_order_without_4f_moments": "ferromagnetic"}, "notes_on_the_results": {"notes": ["The remaining notes are on the crystal's structure and ground state.", "DFT often gives a metal weak moments, outside its 4f shells, that the real one lacks, so this one's may not be real. In the real crystal, ordered 4f spins can induce such weak moments, and set their order."]}, "run_times": {"this_property": ["Our DFT code, r²SCAN single point with Bader charges (29 atoms, 8×8×8 k-mesh, spin-polarised): 77 s on 16 vCPUs (AMD EPYC)."]}}